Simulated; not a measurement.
{"formula": "Ag2SnSe3", "space_group": "Imm2", "property": "core-level shift in X-ray photoemission", "of": {"line": "Se 3d", "reference": "2H-NbSe₂, in space group 194"}, "method": {"name": "r²SCAN without spin–orbit coupling, with a core electron lifted to the Fermi level on one atom in a supercell of 48 atoms, and the valence electrons relaxed (ΔSCF). Our own script subtracts the reference crystal's result", "program": "VASP 6.6.1", "known_error": "In our tests on 43 lines of metals it missed the measured shifts by 0.3 eV on average, and Pd's and Pt's in intermetallics were about 0.6 too high."}, "notes": ["The sites of Se are numbered as the structure lists them, and a value without a site is the mean over its atoms.", "A positive shift is a higher binding energy than the reference's. The initial-state part is from the level's depth in the ground state, and the screening part is positive where the hole is screened less well than in the reference. Satellites, vibrations and surfaces are left out.", "The level's depth is from the crystal's own cell, and the screening part from two runs of the supercell with the same settings, with the hole and without. There the hole's atom is a species of its own, and the others may have softer PAW files.", "The reference was calculated at its measured structure.", "The remaining notes are on the crystal's structure and ground state.", "r²SCAN+rVV10 puts Cu's and Ag's filled d levels too high, so such a compound's gap is typically 0.6 to 1.1 eV too narrow, and can close."], "caution": "The crystal's structure or ground state is in some doubt; see the notes after the results.", "structure": {"cell": {"a": 4.216, "b": 12.638, "c": 6.156}, "sites": [["Ag", "4d", 0, 0.3357, 0], ["Sn", "2a", 0, 0, 0.0338], ["Se", "2b", 0, 0.5, 0.2707], ["Se", "4d", 0, 0.1679, 0.2512]], "relaxed_in": "r²SCAN+rVV10", "starting_structure": "a calculated one from the Open Quantum Materials Database"}, "values": {"binding_energy_from_the_fermi_level_eV": 54.09, "binding_energy_shift_eV": 0.99, "initial_state_part_eV": 0.71, "screening_part_eV": 0.28, "binding_energy_from_the_fermi_level_by_site_eV": {"Se1": 54.38, "Se2": 53.95}, "binding_energy_shift_by_site_eV": {"Se1": 1.28, "Se2": 0.85}, "initial_state_part_by_site_eV": {"Se1": 1.11, "Se2": 0.51}, "screening_part_by_site_eV": {"Se1": 0.17, "Se2": 0.34}, "counted_from": "the Fermi level", "reference_counted_from": "the Fermi level"}, "ground_state": {"method": "r²SCAN+rVV10", "program": "our DFT code", "energy_above_hull_meV_per_atom": 34, "magnetic_order": "none"}, "notes_on_the_results": {"notes": ["The supercell has few carriers with which to screen the hole at Se2, and its Fermi level rises by 0.2 eV, so the energy may be too high by up to that much.", "The remaining notes are on the crystal's structure and ground state.", "Another structure of this formula, one built by analogy in space group Cc, lies 16 meV per atom below the crystal."]}, "run_times": {"this_property": ["VASP, r²SCAN ground state with its core levels, 2 runs (6 atoms): 56 s (784 k-points) and 74 s (540 k-points) on 16 vCPUs (AMD EPYC).", "VASP, r²SCAN ΔSCF core-level binding energy from a ground state and a core-hole run, 3 runs (3×3×3 k-mesh): from 7.2 min (48 atoms) to 11 min (54 atoms) on 16 vCPUs (AMD EPYC), summing to 27 min.", "Together these used 7.7 vCPU-hours.", "Its runs, timed or not, include those on its reference."]}}